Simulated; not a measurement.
{"formula": "CdZnSe2", "space_group": "Pmn2_1", "property": "point defect", "of": {"defect": "F on Se's site", "site": ["Se", "2a", 0, 0.1042, 0.6106]}, "method": {"name": "HSE06 supercell at one k-point, with the atoms held where r²SCAN+rVV10 left them after a search in PBEsol, and corrected for its size", "program": "VASP 6.6.1, with our DFT code for the band gap and the permittivities, and pydefect 0.10.1 for the correction", "known_error": "Twenty donors' levels were 0.13 eV from measured ones on average, but the eight deeper than 0.1 eV were 0.3 off and the worst 1.2."}, "notes": ["Charges from +1 to −1 were calculated, in a supercell of 48 atoms whose images lie 9.9 Å apart. There, at one mean-value k-point, away from Γ, VASP relaxed 13 defect structures with PBEsol, and then, with r²SCAN+rVV10, the best at each charge that the defect held. A relaxation stops, often at its first step in the second functional, once it is predicted to gain under 4 meV more in the first or 8 meV in the second, and that gain is counted. One that runs out of steps may have up to 50 meV left. The size correction (after Kumagai and Oba) uses a static permittivity of 9.4 to 9.8 by axis. Of two sites it is on the one that is lowest at a charge of +1, by 0.23 eV in PBEsol. Its other charges were started only there, and on another site its levels may differ.", "Only the nearest neighbours are listed, so longer bonds may be left out.", "The remaining notes are on the crystal's structure and ground state.", "The gap in r²SCAN+rVV10 is typically 20 to 30% too narrow, by our tests."], "structure": {"cell": {"a": 4.119, "b": 7.26, "c": 6.751}, "sites": [["Cd", "2a", 0, 0.0935, 0], ["Zn", "2a", 0, 0.4228, 0.4973], ["Se", "2a", 0, 0.1042, 0.6106], ["Se", "2a", 0, 0.4351, 0.1325]], "relaxed_in": "r²SCAN+rVV10", "starting_structure": "a calculated one from the Alexandria database"}, "values": {"host_band_gap_eV": 1.85, "stable_charges": [1, -1], "transition_levels": [{"charges": "+1/-1", "above_valence_band_eV": 1.65, "below_conduction_band_eV": 0.2}]}, "ground_state": {"method": "r²SCAN+rVV10", "program": "our DFT code", "energy_above_hull_meV_per_atom": 17, "magnetic_order": "none"}, "notes_on_the_results": {"notes": ["VASP then ran HSE06 on three of the defect's structures and on the perfect cell, with the atoms held. Those are the states that were stable in r²SCAN or might become so, and the hybrid hasn't tested any other charge. The valence-band top is the perfect cell's highest level, moved by r²SCAN's step from its k-point to the true top, and the gap of 1.8 eV is HSE06's by our DFT code.", "As the Fermi level rises through the gap, the defect's charge goes from +1 to −1. (+1/−1) lies 1.65 eV above the valence-band top and 0.20 eV below the conduction-band bottom. It takes more than one electron at once (negative U), and there the charge 0 lies 0.18 eV higher by a hydrogen-like estimate.", "Counting from the valence-band top, the study from r²SCAN+rVV10's energies, in the same gap, has (+1/−1) at 1.42 eV.", "At a charge of +1, it has 3 Cd at 2.32 to 2.34 Å, where Se had 1 Zn at 2.44 Å and 3 Cd at 2.62 Å (of which 1 Zn is now 3.57 Å away), and lies 0.6 Å off the site. At a charge of −1, it has 1 Zn at 1.92 Å and 3 Cd at 2.41 to 2.67 Å, where Se had 1 Zn at 2.44 Å and 3 Cd at 2.62 Å, and lies 0.9 Å off the site.", "The remaining notes are on the crystal's structure and ground state.", "Another structure of this formula, one built by analogy in space group I-42d, lies 13 meV per atom below the crystal."]}, "run_times": {"this_property": ["Our DFT code, r²SCAN single point, 2 runs (8 atoms): 6 s (54 k-points) and 13 s (180 k-points) on 4 vCPUs (AMD EPYC).", "Our DFT code, r²SCAN single point with band energies, 3 runs (8 atoms): from 7 s (54 k-points, bands at 4 k-points) to 16 s (108 k-points, bands at 4 k-points) on 4 vCPUs (AMD EPYC), summing to 36 s.", "Our DFT code, HSE06 single point (8 atoms, 108 k-points): 83 s on 16 vCPUs (AMD EPYC).", "Our DFT code, r²SCAN DFPT Γ-point phonons, permittivity and Born charges with their ground state (8 atoms, 128 k-points, further k-points of its own for the field's response): 2.5 min on 16 vCPUs (AMD EPYC).", "pydefect, finite-size charge corrections, 13 runs: 2 s each on 4 vCPUs (AMD EPYC), summing to 26 s.", "Its runs, timed or not, include those on the perfect crystal, and the semilocal search for the defect's structures."]}}